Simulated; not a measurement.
{"formula": "BaIr2Zn5", "space_group": "Immm", "property": "plasma frequency and Fermi velocity", "method": {"name": "r²SCAN", "program": "The DFT code and BoltzTraP2 26.3.1", "known_error": "In our tests on 28 metals, its plasma frequencies missed the measured ones by 13% in the median and were mostly too high, most of all in the magnets Fe and FeSn, at 1.7 and 2.6 times the measured."}, "notes": ["BoltzTraP2 interpolated the bands from 1976 irreducible k-points. The sums over the Fermi surface are at 300 K, without spin–orbit coupling. The plasma frequency is Drude's, unscreened. All electrons are taken to have one mean free path λ, which isn't calculated. Correlations that make electrons heavier are left out."], "values": {"plasma_frequency_eV": 4.13, "rms_fermi_velocity_1e5_m_per_s": 5.54, "resistivity_times_mean_free_path_1e-16_ohm_m2": 18.7, "lowest_plasma_frequency_eV": 3.35, "highest_plasma_frequency_eV": 4.75, "resistivity_times_mean_free_path_along_best_axis_1e-16_ohm_m2": 14.3, "resistivity_times_mean_free_path_along_worst_axis_1e-16_ohm_m2": 27.5}, "structure": {"cell": {"a": 4.232, "b": 7.406, "c": 10.426}, "sites": [["Ba", "2a", 0, 0, 0], ["Ir", "4j", 0.5, 0, 0.2677], ["Zn", "2d", 0.5, 0, 0.5], ["Zn", "8l", 0, 0.1795, 0.3131]], "relaxed_in": "r²SCAN", "starting_structure": "a calculated one from the Alexandria database"}, "ground_state": {"method": "r²SCAN", "program": "dft", "energy_above_hull_meV_per_atom": 85, "magnetic_order": "none"}, "notes_on_the_results": {"notes": ["The plasma frequency is 4.75 eV along a, 4.17 along b and 3.35 along c, with a root mean square of 4.13. On their own k-mesh, these sums have 0.43 states per eV and atom at the Fermi level.", "The resistivity times λ is 14.3 × 10⁻¹⁶ Ω m² along a, 18.5 along b and 27.5 along c, with a harmonic mean of 18.7."]}, "run_times": {"this_property": ["r²SCAN single point with band energies (8 atoms, 288 k-points, bands at 98 k-points): 24 s on 4 vCPUs (AMD EPYC).", "r²SCAN single point with band energies, 6 runs (8 atoms, 288 k-points): from 13 s (bands at 320 k-points) to 26 s (bands at 1,976 k-points) on 16 vCPUs (AMD EPYC), summing to 1.8 min.", "BoltzTraP2, band interpolation and Boltzmann transport, 4 runs (8 atoms, 5 bands): from 7 s (98 irreducible k-points) to 32 s (1,976 irreducible k-points) on 4 vCPUs (AMD EPYC), summing to 63 s.", "Together these used 34 vCPU-minutes."]}}